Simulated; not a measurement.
{"formula": "Bi2O3", "space_group": "P1", "property": "refractive index and optical absorption", "method": {"name": "r²SCAN with spin–orbit coupling, by independent particles, with the shift that would give HSE06's gap without the coupling, and without excitons, local fields or phonons", "program": "dft", "known_error": "In our tests it missed 15 measured gaps of compounds of Tl, Pb or Bi by 0.4 eV on average, mostly too low, and eight refractive indices were 4% too high."}, "notes": ["Each transition is smeared by 0.1 eV, which limits how well an onset is placed.", "The remaining notes are on the crystal's structure and ground state.", "With spin–orbit coupling a gap in r²SCAN is usually too narrow, so it needn't be nearer the real one than the gap without."], "values": {"refractive_index_at_long_wavelengths": 2.47, "electronic_permittivity": 6.08, "refractive_index_at_589_nm": 2.68, "refractive_index_at_589_nm_by_polarisation": {"at 40° from c": 2.58, "at 17° from a": 2.72, "at 51° from c": 2.74}, "birefringence_at_long_wavelengths": 0.098, "birefringence_at_589_nm": 0.165, "abbe_number": null, "onset_of_direct_absorption_at_1_per_μm_eV": 2.45, "onset_above_band_gap_eV": 0.11, "onset_of_direct_absorption_at_10_per_μm_eV": 3.03, "direct_absorption_at_589_nm_per_μm": 0, "efficiency_of_an_ideal_solar_cell_0.5_μm_thick_by_direct_absorption_percent": 13.2}, "measured": ["Measured on Bi2O3 (monoclinic, P21/c): refractive index 2.45 (at 589 nm, only one index listed).", "Measured on Bi2O3 (α (bismite), P21/c): refractive index 2.42 (at 589 nm)."], "structure": {"cell": {"a": 7.165, "b": 7.525, "c": 7.551, "alpha": 65.29, "beta": 89.68, "gamma": 71.59}, "sites": [["Bi", "1a", 0, 0, 0], ["Bi", "1a", -0.0019, 0.0253, 0.4974], ["Bi", "1a", 0.0115, 0.4973, 0.0149], ["Bi", "1a", 0.4852, 0.071, 0.212], ["Bi", "1a", 0.4893, 0.5371, 0.2527], ["Bi", "1a", 0.508, 0.9629, 0.7913], ["Bi", "1a", 0.5071, 0.5053, 0.7487], ["Bi", "1a", 0.9965, 0.5371, 0.5259], ["O", "1a", 0.0101, 0.8626, 0.3144], ["O", "1a", 0.1405, 0.1905, 0.2673], ["O", "1a", 0.315, 0.8305, 0.6729], ["O", "1a", 0.3257, 0.4241, 0.593], ["O", "1a", 0.3335, 0.9748, 0.0143], ["O", "1a", 0.3386, 0.3949, 0.0014], ["O", "1a", 0.6512, 0.6066, 0.4304], ["O", "1a", 0.6522, 0.6433, 0.0012], ["O", "1a", 0.6726, 0.0823, 0.9727], ["O", "1a", 0.6757, 0.227, 0.3258], ["O", "1a", 0.9298, 0.7175, 0.6805], ["O", "1a", 0.9528, 0.3237, 0.8712]], "relaxed_in": "r²SCAN", "starting_structure": "a calculated one from the Alexandria database"}, "ground_state": {"method": "r²SCAN", "program": "dft", "energy_above_hull_meV_per_atom": 51, "magnetic_order": "none"}, "notes_on_the_results": {"notes": ["Every transition is moved up by 0.55 eV, which without the coupling would make the least direct gap 2.66 eV, as in HSE06. The coupling narrows r²SCAN's least direct gap by 0.30 eV, to 1.82 eV, which the shift makes 2.36 eV. It narrows r²SCAN's band gap by 0.30 eV, and the same change turns the 2.64 eV in HSE06 into 2.34 eV.", "Some polarisation reaches 1 per μm at 2.38 eV, and at 2.68 eV all of them do, a spread of 0.30 eV. The first polarisation lies at 45° from c and the last at 27° from b, 85° apart.", "Up to 9 eV, the mean ε₂, smoothed by 0.1 eV, has a peak of 7.4 at 4.9 eV.", "The mean index rises by 0.2617 from 656 to 486 nm, for an Abbe number of 6.4, which doesn't count, since the crystal absorbs at or near those wavelengths.", "Sunlight (AM1.5G) offers 8.4 mA/cm² above the band gap of 2.34 eV, of which a film 500 nm thick on a mirror, with no reflection at its front, absorbs 7.0. With only the radiative loss of a perfect absorber with that gap, a film's efficiency would be 13.2%.", "Without the coupling, by the same functional and shift, absorption would reach 1 per μm at 2.68 eV, which is 0.04 eV above its band gap of 2.64 eV; the spread between polarisations would be 0.33 eV; the index at 589 nm would be 2.55; a film's efficiency would be 8.7%.", "The remaining notes are on the crystal's structure and ground state.", "The crystal lies 51 meV per atom above another structure of this formula, a measured one (COD 1526458) in space group P2_1/c.", "Without spin–orbit coupling, a wide gap in r²SCAN of an oxide of Bi is typically within about 10% of the measured edge of absorption."]}, "run_times": {"this_property": ["r²SCAN single point (20 atoms, 36 k-points): 54 s on 4 vCPUs (Intel Xeon).", "HSE06 single point with band energies (20 atoms, 36 k-points, bands at 8 k-points): 97 s on 16 vCPUs (Intel Xeon).", "r²SCAN+SOC single point with band energies (20 atoms, 36 k-points, with a search for the band edges over many further k-points): 72 s on 16 vCPUs (Intel Xeon).", "r²SCAN+SOC single point with independent-particle optics (20 atoms, 48 k-points, 384-point k-mesh for the optics, 332 bands): 35 min on 16 vCPUs (Intel Xeon).", "r²SCAN single point with independent-particle optics, 2 runs (20 atoms, 48 k-points, 166 bands): 99 s (k·p interpolation between the k-points) and 2.6 min (384-point k-mesh for the optics) on 16 vCPUs (Intel Xeon).", "Together these used 11 vCPU-hours."]}}